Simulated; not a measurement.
{"formula": "NaYbP2S6", "space_group": "P-1", "property": "relaxed structure and ground state", "method": {"name": "r²SCAN+rVV10", "program": "dft", "spin_orbit_shift_from": {"band gap": "r²SCAN+rVV10+SOC", "formation energy": "r²SCAN+rVV10+SOC"}, "in_general": "The crystal is relaxed with density functional theory in a plane-wave PAW code, using r²SCAN+rVV10, with spin. That is r²SCAN, a meta-GGA functional, with the nonlocal rVV10 term for dispersion forces. DFT starts from a learned potential's guess (PET-MAD or PET-OMat) where that lies near the starting structure, and from the starting structure too where the guess goes far. A few collinear magnetic orders are tried wherever a moment survives, and the relaxation keeps the starting symmetry unless such an order lowers it. All this is at 0 K, for perfectly ordered crystals, without zero-point energy, spin–orbit coupling or a Hubbard U.", "caveats": ["r²SCAN binds trivalent Yb too weakly, by about 0.6 eV for each Yb atom beyond its usual error, and divalent YbCl₂ by 0.4, in our tests against measurement. It also puts Yb's filled 4f levels too high, which narrows the gap of a compound of divalent Yb or closes it.", "The ground state's runs didn't search the filling of the open d or f shell, so a state of lower energy, perhaps with a gap, may have been missed."]}, "notes": ["r²SCAN binds trivalent Yb too weakly, by about 0.6 eV for each Yb atom beyond its usual error, and divalent YbCl₂ by 0.4, in our tests against measurement. It also puts Yb's filled 4f levels too high, which narrows the gap of a compound of divalent Yb or closes it."], "structure": {"cell": {"a": 6.846, "b": 7.052, "c": 9.088, "alpha": 87.44, "beta": 87.72, "gamma": 88.54}, "sites": [["Na", "2i", 0.0359, 0.1038, 0.2243], ["Yb", "2i", 0.4781, 0.6188, 0.2469], ["P", "2i", 0.1506, 0.5366, 0.5299], ["P", "2i", 0.4332, 0.8892, 0.9353], ["S", "2i", 0.146, 0.5306, 0.7518], ["S", "2i", 0.2014, 0.7943, 0.061], ["S", "2i", 0.2013, 0.7924, 0.431], ["S", "2i", 0.332, 0.3327, 0.4468], ["S", "2i", 0.3539, 0.3181, 0.0631], ["S", "2i", 0.3689, 0.0162, 0.7403]], "relaxed_in": "r²SCAN+rVV10", "starting_structure": "a measured one from the Crystallography Open Database", "before_relaxation": {"space_group": "P-1", "cell": {"a": 6.824, "b": 7.037, "c": 9.107, "alpha": 87.17, "beta": 87.62, "gamma": 88.3}, "sites": [["Na", "2i", 0.0317, 0.1023, 0.2323], ["Yb", "2i", 0.4727, 0.6186, 0.2441], ["P", "2i", 0.15, 0.536, 0.5269], ["P", "2i", 0.4341, 0.8913, 0.9355], ["S", "2i", 0.153, 0.5268, 0.7489], ["S", "2i", 0.2023, 0.7959, 0.059], ["S", "2i", 0.2029, 0.7916, 0.4293], ["S", "2i", 0.3329, 0.3335, 0.4425], ["S", "2i", 0.3536, 0.3193, 0.0595], ["S", "2i", 0.3762, 0.0191, 0.7402]]}}, "values": {"volume_Å3_per_atom": 21.89, "density_g_per_cm3": 3.42, "formation_energy_eV_per_atom": -0.991, "cohesive_energy_eV_per_atom": 3.88, "band_gap_eV": 0.0, "formation_energy_with_spin_orbit_eV_per_atom": -0.998, "band_gap_with_spin_orbit_eV": 0.0, "magnetic_order": "ferromagnetic", "net_spin_moment_μB_per_formula_unit": 0.99, "largest_atomic_spin_moment_μB": 0.69}, "measured": ["Measured at an unlisted temperature: a = 6.824 Å, b = 7.037 Å, c = 9.107 Å, α = 87.17°, β = 87.62° and γ = 88.30° (Goh et al., Journal of Solid State Chemistry 160, 195, 2001; COD 1526108). The relaxed volume is 0.4% larger. In the measured cell, the relaxed fractional coordinates put every atom within 0.08 Å of its measured place."], "notes_on_the_results": {"notes": ["Relaxed NaYbP₂S₆: space group P-1, 20 atoms in the primitive cell, 21.89 Å³ per atom, 3.42 g/cm³", "Neighbours: Na has 8 S at 2.85 to 3.57 Å [1 more S at 4.16 Å]. Yb has 8 S at 2.76 to 3.15 Å. P1 and P2 have 3 S at 2.01 to 2.04 Å and 1 P at 2.23 Å. S1 and S6 have 1 P at 2.01 Å, 1 Yb at 2.76 to 2.81 Å and 1 Na at 2.85 to 2.92 Å. S2 has 1 P at 2.03 Å, 1 Yb at 2.82 Å and 2 Na at 2.88 and 3.16 Å. S3 has 1 P at 2.01 Å, 1 Yb at 2.78 Å and 2 Na at 3.05 and 3.57 Å. S4 has 1 P at 2.03 Å, 2 Yb at 2.83 and 3.15 Å and 1 Na at 3.40 Å. S5 has 1 P at 2.04 Å, 2 Yb at 2.92 and 3.02 Å and 1 Na at 2.98 Å. The shortest Yb–P distance is 3.36 Å and Na–P 3.57 Å.", "DFT ends in this structure both from the starting structure and from a learned potential's guess.", "Formation energy: −0.991 eV per atom, from bcc Na (space group Im-3m), fcc Yb (space group Fm-3m), black P (space group Cmce; measured enthalpies usually start from red P or else from white P, which lies higher) and orthorhombic S₈ (space group Fddd).", "Magnetism: undecided, since the lowest states are too close to rank with confidence. One has opposed spins and no net moment, and the results here are for another, which is ferromagnetic, with a net moment of 0.99 μB per formula unit (μ₀M = 0.053 T). The moments within atomic spheres, whose radii are about 0.4 of each atom's shortest bond and so grow with it, are Yb 0.69, S3 0.06 μB.", "This is the lowest state found from 17 collinear starts. On the structure relaxed from parallel spins, rougher runs with fewer k-points give the states these energies in meV per Yb, by the share of Yb–Yb pairs that are opposed: parallel, 0; all at 4.85 Å, 2/3 at 6.85 Å and all at 7.05 Å, +1.2; half at 4.85 Å, 1/3 at 6.85 Å and none at 7.05 Å, +1.3; half at 4.85 Å, none at 6.85 Å and none at 7.05 Å, +1.6. With the full k-points, and relaxed only where that promised a gain, the best other state lies 1.5 meV per Yb higher. The list leaves out further states, from +1.8 up.", "Band gap (r²SCAN+rVV10): none, or under 0.05 eV, as the valence and conduction bands touch or nearly do. The density of states at the Fermi level, averaged over about 0.1 eV, is 0.53 per eV per atom. Its spin polarisation is 76%, in favour of the minority spin. It is on the verge of being a half-metal, and isn't counted as one: the majority spin has a gap of 3.08 eV, with the Fermi level within 0.05 eV of its lower edge.", "In r²SCAN+rVV10 it is a metal with spin–orbit coupling and without it. The coupling raises the density of states at the Fermi level by 0.01 per eV per atom, to 0.54.", "Spin moments in μB with the coupling (and without it, on the same k-mesh), started from the ground state's own along c: Yb 0.61 (0.69), net 0.87 (0.98) per formula unit. Orbital moments aren't counted.", "In r²SCAN+rVV10 the coupling lowers the formation energy by 0.007 eV per atom, to −0.998."]}, "run_times": {"this_calculation": ["r²SCAN+rVV10 single point, 23 runs: from 16 s (20 atoms, 72 k-points, light settings) to 17 min (40 atoms, 36 k-points, spin-polarised, light settings) on 16 vCPUs, summing to 2.5 h.", "r²SCAN+rVV10 single point, 3 runs (spin-polarised): from 7.0 min (40 atoms, 108 k-points) to 9.4 min (20 atoms, 216 k-points) on 32 vCPUs, summing to 26 min.", "r²SCAN+rVV10 relaxation, 2 runs (20 atoms, spin-polarised): 4.9 min (36 k-points, 5 steps) and 22 min (90 k-points, 10 steps) on 16 vCPUs (Intel Xeon).", "r²SCAN+rVV10 single point with band energies, with its SCF unconverged, 2 runs (20 atoms, 216 k-points, spin-polarised): 7.4 min (bands at 45 k-points) and 9.5 min (bands at 274 k-points) on 16 vCPUs (Intel Xeon).", "r²SCAN+rVV10 single point with band energies, 3 runs (20 atoms, 216 k-points, spin-polarised): from 5.6 min (bands at 15 k-points) to 8.6 min (bands at 274 k-points) on 32 vCPUs (AMD EPYC), summing to 22 min.", "r²SCAN+rVV10 single point with density of states (20 atoms, 48 k-points, 384-point k-mesh for the density of states, spin-polarised): 3.9 min on 16 vCPUs (AMD EPYC).", "r²SCAN+rVV10+SOC single point with density of states (20 atoms, 48 k-points, 384-point k-mesh for the density of states): 30 min on 16 vCPUs (AMD EPYC).", "Together these used 86 vCPU-hours."]}}